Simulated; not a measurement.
{"formula": "Sc2TaRh3", "space_group": "Cmmm", "property": "plasma frequency and Fermi velocity", "method": {"name": "r²SCAN", "program": "Our DFT code and BoltzTraP2 26.3.1", "known_error": "In our tests on 28 metals, its plasma frequencies missed the measured ones by 13% in the median and were mostly too high, most of all in the magnets Fe and FeSn, at 1.7 and 2.6 times the measured."}, "notes": ["BoltzTraP2 interpolated the bands from 860 irreducible k-points. The sums over the Fermi surface are at 300 K, without spin–orbit coupling. The plasma frequency is Drude's, unscreened. All electrons are taken to have one mean free path λ, which isn't calculated. Correlations that make electrons heavier are left out."], "structure": {"cell": {"a": 4.617, "b": 13.945, "c": 3.069}, "sites": [["Sc", "4i", 0, 0.3318, 0], ["Ta", "2a", 0, 0, 0], ["Rh", "2c", 0.5, 0, 0.5], ["Rh", "4j", 0, 0.1573, 0.5]], "relaxed_in": "r²SCAN", "starting_structure": "a calculated one from the Alexandria database"}, "values": {"plasma_frequency_eV": 5.08, "rms_fermi_velocity_1e5_m_per_s": 4.75, "resistivity_times_mean_free_path_1e-16_ohm_m2": 9.55, "lowest_plasma_frequency_eV": 4.24, "highest_plasma_frequency_eV": 5.93, "resistivity_times_mean_free_path_along_best_axis_1e-16_ohm_m2": 7.0, "resistivity_times_mean_free_path_along_worst_axis_1e-16_ohm_m2": 13.7}, "ground_state": {"method": "r²SCAN", "program": "our DFT code", "energy_above_hull_meV_per_atom": 73, "magnetic_order": "none"}, "repeats": [{"of": "a sum over the Fermi surface", "report": ["Fermi surface at 300 K, on the structure that our DFT code relaxed, by BoltzTraP2 on VASP's bands in r²SCAN without spin–orbit coupling.", "The plasma frequency is 5.93 eV along a, 4.92 along b and 4.24 along c, with a root mean square of 5.08. The root-mean-square velocity is 4.75 × 10⁵ m/s. On its own k-mesh and at 300 K, this sum has 0.72 states per eV and atom at the Fermi level.", "With one mean free path for all electrons, the resistivity times that path is 7.00 × 10⁻¹⁶ Ω m² along a, 10.2 along b and 13.7 along c, with a harmonic mean of 9.55.", "Each run chooses its own uniform k-mesh, which here has 5,700 points, so part of any difference from another run may be the mesh's."], "run_times": {"this_calculation": ["BoltzTraP2, band interpolation and Boltzmann transport, 3 runs (6 atoms, 6 bands): from 6 s (140 irreducible k-points) to 9 s (860 irreducible k-points) on 4 vCPUs (AMD EPYC), summing to 22 s."]}}], "notes_on_the_results": {"notes": ["The plasma frequency is 5.93 eV along a, 4.92 along b and 4.24 along c, with a root mean square of 5.08. On their own k-mesh, these sums have 0.72 states per eV and atom at the Fermi level.", "The resistivity times λ is 7.00 × 10⁻¹⁶ Ω m² along a, 10.2 along b and 13.7 along c, with a harmonic mean of 9.55."]}, "run_times": {"this_property": ["Our DFT code, r²SCAN single point with band energies, 3 runs (6 atoms, 432 k-points): from 17 s (bands at 140 k-points) to 20 s (bands at 320 k-points) on 4 vCPUs (AMD EPYC), summing to 55 s.", "Our DFT code, r²SCAN single point with band energies, 2 runs (6 atoms, 432 k-points): 6 s (bands at 342 k-points) and 11 s (bands at 860 k-points) on 16 vCPUs (AMD EPYC).", "BoltzTraP2, band interpolation and Boltzmann transport, 3 runs (6 atoms, 6 bands): from 7 s (140 irreducible k-points) to 11 s (860 irreducible k-points) on 4 vCPUs (AMD EPYC), summing to 25 s.", "Together these used 9.9 vCPU-minutes."]}}